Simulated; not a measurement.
{"formula": "C4H7N5O", "space_group": "P-1", "property": "refractive index and optical absorption", "method": {"name": "r²SCAN+rVV10 by independent particles, moved to HSE06's gap, without excitons, local fields, phonons or spin–orbit coupling", "program": "dft", "known_error": "In our tests on three crystals of molecules or rare-gas atoms the refractive index was 6 to 9% too high, partly because their relaxed cells are denser than the measured ones."}, "notes": ["Local fields, which are strong in a molecule or a molecular ion, would lower the index most along its bonds, and can halve the birefringence, though they hardly changed a carbonate's.", "The onsets rest on HSE06's gap, which is too narrow in such crystals, and leave out excitons, which lower a real edge and so take back much of that error, or reverse it. In our two tests, that gap lay 0.3 and 0.4 eV above the measured edge of absorption.", "Coordinates of k are in the reciprocal axes of the conventional cell.", "The remaining notes are on the crystal's structure and ground state.", "In a crystal of molecules, the gap in r²SCAN+rVV10 was typically 35 to 45% narrower than by G₀W₀ in our tests."], "structure": {"cell": {"a": 5.119, "b": 7.58, "c": 8.38, "alpha": 67.45, "beta": 86.64, "gamma": 71.29}, "sites": [["C", "2i", 0.0284, 0.1299, 0.1244], ["C", "2i", 0.1089, 0.215, 0.4998], ["C", "2i", 0.2201, 0.6877, 0.9127], ["C", "2i", 0.2299, 0.7797, 0.3415], ["H", "2i", 0.1902, 0.5663, 0.0267], ["H", "2i", 0.2368, 0.4289, 0.3247], ["H", "2i", 0.2525, 0.6424, 0.8024], ["H", "2i", 0.4026, 0.7223, 0.9354], ["H", "2i", 0.3868, 0.4072, 0.6524], ["H", "2i", 0.4541, 0.1874, 0.3684], ["H", "2i", 0.4801, 0.1735, 0.8311], ["O", "2i", 0.2204, 0.1156, 0.0308], ["N", "2i", 0.03, 0.9677, 0.2747], ["N", "2i", 0.1463, 0.6634, 0.4839], ["N", "2i", 0.1922, 0.0309, 0.6207], ["N", "2i", 0.2572, 0.2812, 0.3632], ["N", "2i", 0.4649, 0.7226, 0.2705]], "relaxed_in": "r²SCAN+rVV10", "starting_structure": "a measured one from the Crystallography Open Database"}, "values": {"refractive_index_at_long_wavelengths": 1.74, "electronic_permittivity": 3.03, "refractive_index_at_589_nm": 1.78, "refractive_index_at_589_nm_by_polarisation": {"at 42° from b": 1.5, "at 54° from b": 1.83, "at 48° from c": 1.98}, "birefringence_at_long_wavelengths": 0.439, "birefringence_at_589_nm": 0.484, "abbe_number": 26, "onset_of_direct_absorption_at_1_per_μm_eV": 4.2, "onset_above_band_gap_eV": 0.35, "onset_of_direct_absorption_at_10_per_μm_eV": 4.33, "direct_absorption_at_589_nm_per_μm": 0, "efficiency_of_an_ideal_solar_cell_0.5_μm_thick_by_direct_absorption_percent": 0.0}, "ground_state": {"method": "r²SCAN+rVV10", "program": "dft", "energy_above_hull_meV_per_atom": 131, "magnetic_order": "none"}, "notes_on_the_results": {"notes": ["Every transition is moved up by 0.95 eV, which makes the least direct gap 4.18 eV, as in HSE06. The band gap in HSE06 is 3.85 eV, and without phonons nothing is absorbed between the two.", "The transition across r²SCAN+rVV10's least direct gap, at a point near k = (0.15, 0.18, −0.08), is weak: its Kane energy 2|p|²/m is 0.03 eV, as a mean over polarisations. The first transition at that point whose mean Kane energy is 1 eV or more lies 1.43 eV higher.", "Some polarisation reaches 1 per μm at 4.18 eV, and at 4.36 eV all of them do, a spread of 0.18 eV. The first polarisation lies at 56° from c and the last at 4° from a, 86° apart.", "Up to 11 eV, the mean ε₂, smoothed by 0.1 eV, has 6 peaks, of which the lowest in energy and the most prominent are 2.1 at 4.7 eV, 2.6 at 5.8 eV, 2.4 at 7.2 eV and 2.3 at 7.9 eV."]}, "run_times": {"this_property": ["HSE06 single point with band energies (34 atoms, 45 k-points, bands at 8 k-points): 24 s on 16 vCPUs (AMD EPYC).", "r²SCAN+rVV10 single point with independent-particle optics (34 atoms, 72 k-points, 36-point k-mesh for the optics, 129 bands, k·p interpolation between the k-points): 19 s on 16 vCPUs (AMD EPYC).", "r²SCAN+rVV10 single point with independent-particle optics (34 atoms, 72 k-points, 1 k-point for the optics, 46 empty bands): 17 s on 16 vCPUs (AMD EPYC).", "Together these used 16 vCPU-minutes."]}}